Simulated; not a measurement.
{"material": "amorphous Zr₅₃La₂₃Hf₁₂Ti₁₂ oxide", "nominal_atomic_percent": {"Hf": 4.16, "La": 7.97, "O": 65.34, "Ti": 4.16, "Zr": 18.37}, "how_its_cells_were_made": "The learned potential PET-MAD-S 1.6 cooled 6 melts of about 99 atoms (starting temperature 3600 to 4500 K) at 79 to 99 K/ps, with its pressure corrected to DFT's, to 45% of their starting temperature, and then to 300 K in a few ps. VASP, in r²SCAN+rVV10 without spin, then relaxed each glass's atoms and volume at 0 K. Springs kept the hot anions from pairing. So fast a quench leaves more disorder than a real glass has, and the composition may really crystallise or unmix.", "cells": 6, "density": {"method": "The volume that VASP's r²SCAN+rVV10 gave after the learned potential's quench.", "known_error": "It was 4% from the measured density (root mean square) in 45 oxide glasses and dense films.", "g_per_cm3": 5.95}, "thermal_conductivity": {"method": "Calculated by the harmonic theory of Allen and Feldman, in r²SCAN+rVV10 without spin, by our plane-wave PAW DFT code. That relaxed each cell's atoms again at its volume, to 0.003 eV/Å, and found its force constants by perturbation theory, at 500 eV and Γ. They were interpolated to 4×4×4 wavevectors, with the long-ranged forces of the Born charges. A mode's diffusivity sums its couplings to the others by the heat flux, and we gave that sum's delta function a Gaussian's standard deviation of 1 to 1.1 meV, which is four spacings of the lower half of the modes. The modes have Bose–Einstein statistics, and the structure is frozen at every temperature. Anharmonicity, the long free paths of sound waves, any electrons' heat and a film's interfaces are left out.", "known_error": "It usually reads low, and it failed its check on films. For about 55 bulk oxide glasses at room temperature, it gave a median 0.8 of the measured value, and 0.65 to 1.1 for eight in ten. About a quarter of those were measured as diffusivities, which we multiplied by our own heat capacities. For 19 oxide and nitride films the median was 0.8 too, but that range was 0.5 to 1.6, and it predicted the changes between one laboratory's films no better than assuming none. In–Zn and In–Ga–Zn oxides read 0.45 to 0.75, and no oxide of Hf or Zr could be checked. Other temperatures are nearly unchecked, and the cold values can be much lower still, as Si₃N₄'s was at 100 K.", "numerical_tests": "In tests on three to fourteen oxide cells each, other k-points, a higher cutoff or HSE06 moved the value at 300 K by under 2%. Twice the atoms moved Al₂O₃'s by 2%, and SiO₂'s by −1 ± 8%. VASP's force constants, with our own sum, agreed within 3% in two cells.", "cautions": ["Some of these results are doubtful; see the notes after them."], "at_300_k_w_per_m_k": 0.893, "its_standard_error_over_the_cells": 0.02, "by_cell_at_300_k_w_per_m_k": {"1": 0.928, "2": 0.902, "3": 0.862, "4": 0.813, "5": 0.93, "6": 0.925}, "thermal_diffusivity_at_300_k_mm2_per_s": 0.371, "by_temperature_w_per_m_k": {"100 K": 0.44, "150 K": 0.616, "200 K": 0.742, "250 K": 0.831, "300 K": 0.893, "400 K": 0.97, "500 K": 1.01, "600 K": 1.04}, "notes_on_the_results": {"cautions": ["In cells 1, 4 and 6, some interpolated modes away from Γ are imaginary, and are left out."]}}, "minimum_thermal_conductivity": {"method": "Cahill and Pohl's formula, for comparison, with the speeds of sound from Voigt's averages of VASP's r²SCAN+rVV10 elastic constants. For those a learned potential proposed how the ions follow a strain.", "known_error": "For about 75 oxides and nitrides, the value at 300 K was a median 1.0 times the measured one, and 0.7 to 1.6 for eight in ten. Such cells' Young's moduli average about a fifth under the measured ones, so the speeds are probably a tenth low.", "longitudinal_and_transverse_speeds_km_per_s": [5.34, 2.71], "at_300_k_w_per_m_k": 0.94, "at_high_temperature_w_per_m_k": 1.1}, "thermodynamics": {"method": "Our harmonic sums over the same r²SCAN+rVV10 modes of our DFT code, at constant volume.", "known_error": "They weren't checked against measurements. They leave out anharmonicity, expansion, the glass transition and the configurational entropy.", "heat_capacity_j_per_g_k": {"100 K": 0.169, "150 K": 0.256, "200 K": 0.322, "250 K": 0.37, "300 K": 0.405, "400 K": 0.448, "500 K": 0.472, "600 K": 0.486}, "vibrational_entropy_at_300_k_j_per_k_and_mole_of_atoms": 20.5, "zero_point_energy_mev_per_atom": 64.9}, "vibrations": {"method": "Our sums over the same harmonic r²SCAN+rVV10 modes and Allen–Feldman diffusivities of our DFT code, with the cells pooled. A participation ratio is 1 where all atoms share a mode's energy equally.", "known_error": "They weren't checked against measurements. In four cells of various glasses, VASP's wavenumbers agreed within about 5 cm⁻¹ (root mean square). So small a cell describes the lowest band poorly, and overstates a localised mode's participation ratio.", "columns": ["per cent of the modes", "their mean diffusivity in mm²/s", "per cent of the conductivity at 300 K", "their mean participation ratio at Γ", "per cent of the infrared intensity at Γ, by the Born charges of every cell"], "by_wavenumber_per_cm": {"0 to 50": [1.7, 0.952, 5.6, 0.14, 0.2], "50 to 100": [7.4, 0.52, 13.2, 0.22, 1.2], "100 to 150": [9.7, 0.436, 14.3, 0.3, 2.7], "150 to 200": [9.2, 0.398, 12.0, 0.4, 4.8], "200 to 250": [9.4, 0.351, 10.5, 0.43, 7.2], "250 to 300": [8.7, 0.322, 8.5, 0.43, 11.8], "300 to 350": [8.2, 0.319, 7.5, 0.42, 13.1], "350 to 400": [7.4, 0.307, 6.1, 0.39, 14.2], "400 to 450": [7.4, 0.316, 5.8, 0.37, 12.2], "450 to 500": [7.2, 0.301, 5.0, 0.34, 10.0], "500 to 550": [6.0, 0.297, 3.8, 0.31, 7.3], "550 to 600": [5.0, 0.307, 2.9, 0.3, 5.9], "600 to 650": [3.4, 0.283, 1.7, 0.28, 3.5], "650 to 700": [3.0, 0.291, 1.4, 0.28, 2.4], "700 to 750": [3.1, 0.267, 1.1, 0.21, 1.9], "750 to 800": [2.5, 0.195, 0.6, 0.15, 1.1], "800 to 850": [0.8, 0.077, 0.1, 0.07, 0.5]}}, "dielectric_response": {"method": "Perturbation theory in r²SCAN+rVV10 by our DFT code, on a shifted 2×2×2 mesh, with the ions' part from the harmonic modes at Γ. One soft mode can dominate that part in a cell, so these are medians over every cell.", "known_error": "These weren't themselves checked against measurements. In 356 oxide cells both constants were a median 2% above those of a method in VASP, whose static constant erred by about 25% against measured oxides. That one was 1.6 to 1.8 times too high for five of nine films with much La or Zr, and only 0.4 to 0.6 of the four highest measured constants, those of Nb₂O₅, SrTa₂O₆, LaLuO₃ and a bismuth borate.", "electronic_dielectric_constant": 4.6, "static_dielectric_constant": 24.9, "mean_born_charges_e": {"Hf": 4.98, "La": 4.32, "O": -2.59, "Ti": 4.63, "Zr": 5.1}}, "run_times": ["r²SCAN+rVV10 relaxation, perturbation theory with a field and Allen–Feldman sums in our DFT code, 6 runs (98 to 101 atoms): 550 to 655 s each on 16 vCPUs (AMD EPYC)."]}